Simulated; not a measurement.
{"formula": "Sc2Ni6P5", "space_group": "I4/mmm", "property": "relaxed structure and formation energy", "method": {"name": "r²SCAN", "program": "dft", "known_error": "On compounds other than oxides and halides in our tests, it missed measured formation enthalpies by 0.06 eV per atom and volumes by 1.6% on average. Its competing phases and elements may have used any of our builds. Put on one zero, their energies agreed within 0.13 meV per atom in nine of ten, but about one magnetic run in fifty ended in another state."}, "notes": ["A learned potential took the relaxation's first steps, and DFT finished it. No distortion of lower symmetry was looked for, except any that an order of spins or orbitals brings, so the crystal may be unstable against one.", "The hull is built from a list of measured and predicted phases of these elements, in the same method. Most of those were relaxed by a learned potential and then loosely by DFT, which in a few left the potential's cell as it was.", "In our tests the cohesive energies of 22 transition metals missed by 0.4 eV per atom on average, and a compound carries its elements' errors in proportion.", "The states at the Fermi level are averaged over about 0.1 eV.", "A label such as Ni1 counts that element's sites, in the structure's order.", "The formation energy is relative to hcp Sc (ferromagnetic in r²SCAN, unlike the real metal; the moments lower that metal by about 40 meV per Sc atom), ferromagnetic fcc Ni and black P (measured enthalpies usually start from red P or else from white P, which lies higher).", "Our list of phases has no other structure of this formula, so none was compared."], "values": {"formation_energy_eV_per_atom": -0.899, "energy_above_hull_meV_per_atom": 15, "cohesive_energy_eV_per_atom": 4.97, "band_gap_eV": 0.0, "states_at_fermi_level_per_eV_per_atom": 0.44, "unenhanced_sommerfeld_coefficient_mJ_per_K2_per_mol_of_atoms": 1.05, "density_g_per_cm3": 6.03, "volume_Å3_per_atom": 12.64, "magnetic_order": "none", "dimensions_of_bonding": 3, "is_polar": false, "nearest_neighbours_Å": {"Ni–P": 2.2, "P–P": 2.2, "Sc–P": 2.85}, "neighbours": {"Sc": "8 P (4 at 2.85 and 4 at 2.87 Å) and 8 Ni (4 at 2.95 and 4 at 2.96 Å) [2 more P at 3.51 to 3.58 Å]", "Ni1": "4 P at 2.23 Å, 4 Ni at 2.64 Å and 4 Sc at 2.96 Å [NiP₄ tetrahedron, angles 107 to 114°]", "Ni2": "4 P (2 at 2.20 and 2 at 2.27 Å), 5 Ni (1 at 2.59 and 4 at 2.64 Å) and 2 Sc at 2.95 Å [NiP₄ tetrahedron, angles 107 to 116°]", "P1": "8 Ni at 2.27 Å", "P2": "1 P at 2.20 Å, 4 Ni at 2.23 Å and 4 Sc at 2.85 Å", "P3": "4 Ni at 2.20 Å, 1 P at 2.20 Å and 4 Sc at 2.87 Å"}, "shortest_distances_of_other_pairs_Å": {"Sc–Sc": 3.74}, "lowest_mixture_of_other_formulas": [{"formula": "Sc2Ni12P7", "space_group": "P-6", "share_of_atoms": 0.765, "formation_energy_eV_per_atom": -0.796, "structure_is_from": "the Materials Project"}, {"formula": "ScP", "space_group": "Fm-3m", "share_of_atoms": 0.162, "formation_energy_eV_per_atom": -1.693, "structure_is_from": "the Materials Project"}, {"formula": "NiP2", "space_group": "Pnnm", "share_of_atoms": 0.073, "formation_energy_eV_per_atom": -0.436, "structure_is_by_analogy": true}], "energy_above_that_mixture_meV_per_atom": 15}, "structure": {"cell": {"a": 3.738, "c": 23.509}, "sites": [["Sc", "4e", 0, 0, 0.1524], ["Ni", "4d", 0, 0.5, 0.25], ["Ni", "8g", 0, 0.5, 0.0551], ["P", "2a", 0, 0, 0], ["P", "4e", 0, 0, 0.3018], ["P", "4e", 0, 0, 0.3956]], "relaxed_in": "r²SCAN", "before_relaxation": {"source": "a guess, made by putting other elements into another crystal's structure, and relaxing or resizing it with learned potentials", "space_group": "I4/mmm", "cell": {"a": 3.736, "c": 23.5}, "sites": [["Sc", "4e", 0, 0, 0.1522], ["Ni", "4d", 0, 0.5, 0.25], ["Ni", "8g", 0, 0.5, 0.055], ["P", "2a", 0, 0, 0], ["P", "4e", 0, 0, 0.3019], ["P", "4e", 0, 0, 0.395]]}}, "notes_on_the_results": {"notes": ["Through its 8 P, Sc shares faces with 4 Sc, edges with 4 Sc and 8 Ni, and corners with 16 Ni. Through its 4 P, Ni1 shares edges with 4 Sc and 4 Ni, and corners with 8 Sc and 4 Ni (Ni–P–Ni 114°). Through its 4 P, Ni2 shares edges with 2 Sc and 5 Ni, and corners with 4 Sc and 10 Ni (Ni–P–Ni 109 to 180°).", "The relaxed crystal is itself among the listed phases, one built by analogy with a form of Ca₂Ni₆P₅.", "No lower state came from starting with parallel or opposed spins."]}, "run_times": {"relaxation_and_ground_state": ["The learned potential PET-OMat, first guess at the structure, which DFT may not use (13 atoms): 10 s on 4 vCPUs (AMD EPYC).", "r²SCAN single point, 9 runs (13 atoms): from 9 s (200 k-points, light settings) to 26 s (200 k-points, spin-polarised, light settings) on 4 vCPUs (AMD EPYC), summing to 2.6 min.", "r²SCAN single point, 2 runs (26 atoms, 100 k-points, spin-polarised, light settings): 15 to 19 s each on 16 vCPUs (AMD EPYC).", "r²SCAN relaxation (13 atoms, 256 k-points, 4 steps): 8 s on 16 vCPUs (AMD EPYC).", "r²SCAN single point with band energies (13 atoms, 256 k-points, bands at 152 k-points): 11 s on 16 vCPUs (AMD EPYC).", "Together these used 25 vCPU-minutes."]}}